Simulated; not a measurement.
{"formula": "Cs2ThBr5Cl", "space_group": "I4mm", "property": "lattice thermal conductivity", "of": {"temperature_K": 300}, "method": {"name": "the phonons' Boltzmann equation with three-phonon, four-phonon and isotope scattering, and wave-like tunnelling between branches, on forces from r²SCAN+rVV10", "program": "The DFT code, phono3py 4.13 and FourPhonon 1.3, with our own scripts for the force constants", "known_error": "In our tests near 300 K, some in PBEsol, crystals that were too anharmonic for this method or had imaginary modes came out at 0.3 to 4 times the measured value."}, "notes": ["Br and Cl are ordered here on sites with like surroundings, over which a real sample may mix them at random. The conductivity is the ordered model's. Scattering by disorder is left out, so the disordered alloy's may be several times lower, above all where it mixes unlike masses.", "An element's sites are numbered in the order in which the structure lists them.", "Wavevectors q are in the reciprocal axes of the conventional cell.", "The vibrations are calculated without spin–orbit coupling, which can shift them with such heavy atoms.", "The remaining notes are on the crystal's structure and ground state.", "The gap of a halide in r²SCAN+rVV10 is typically 25 to 35% too narrow, by our tests.", "With spin–orbit coupling a gap in r²SCAN+rVV10 is usually too narrow, so it needn't be nearer the real one than the gap without."], "caution": "Some of these results are doubtful; see the notes after them.", "structure": {"cell": {"a": 7.837, "c": 10.956}, "sites": [["Cs", "4b", 0, 0.5, 0], ["Th", "2a", 0, 0, 0.2479], ["Br", "2a", 0, 0, 0.5063], ["Br", "8c", 0.2557, 0.2557, 0.2512], ["Cl", "2a", 0, 0, 0.0048]], "relaxed_in": "r²SCAN+rVV10", "starting_structure": "a calculated one from the Alexandria database"}, "values": {"conductivity_W_per_m_K": null}, "ground_state": {"method": "r²SCAN+rVV10", "program": "dft", "energy_above_hull_meV_per_atom": 10, "magnetic_order": "none"}, "notes_on_the_results": {"notes": ["The conductivity isn't settled, since at 300 K the calculated widths of its phonons are on average 19.9% of their frequencies, counting none as over 100%, and we trust this perturbation theory only up to 8%. Without four-phonon scattering, whose calculated rates are unsure once they are so high, the mean width would be 10.3%. The fitted force constants give no imaginary phonon.", "The solution itself came to 0.18 W/(m K), as a mean over directions. That and the figures below may be far off, and count as no values. In our tests, crystals that were too anharmonic mostly came out at 0.4 to 0.9 times their measured conductivities, but CuI at 4 times. The force constants were fitted to the forces in 132 randomly displaced supercells, with Born charges found by perturbation theory with r²SCAN.", "By direction, the solution came to 0.19 W/(m K) in the plane of a and b, and 0.18 along c.", "The heat capacity is 1.08 MJ/(m³ K). In displacements as large as classical thermal motion's, the cubic forces are 24% of the harmonic ones. The strongest bonds set that figure, which says little of a loosely held atom. Over all the modes, most of which carry little heat, the phonons' widths are on average 19.9% of their frequencies, and would be 10.3% without four-phonon scattering. Four-phonon collisions make 39% of the scattering of those that carry the heat.", "Half of the heat is carried by phonons below 28 cm⁻¹, and nine tenths below 190, in a spectrum that reaches 288 and whose widest gap runs from 210 to 274. Half is carried by free paths of over 0.90 nm, in modes that hold 5.2% of the heat capacity. Half is carried by phonons that are faster than 0.98 km/s, and half by those that live longer than 0.97 ps. These medians follow whichever modes still carry the heat, so more scattering can raise them.", "By frequency, in steps of 25 cm⁻¹ from zero, the shares of the heat are 44, 28, 5, 5, 0, 0, 4, 8 and 5%, with 1% above 225. By branch, counted from the lowest at each wavevector, the first 6 carry 18, 23, 8, 5, 8 and 6%, and the other 21 together 32%.", "These are the 8 modes with the largest shares of the heat on this mesh of 1,134 wavevectors, each with its number of equivalent wavevectors, its frequency, speed and lifetime, and their joint share: branch 2 at q = (1/9, 0, 1/7), ×8, 8 cm⁻¹, 1.2 km/s, 11 ps, 2.6%; branch 1 at q = (1/9, 0, 1/7), ×8, 7 cm⁻¹, 1.1 km/s, 7.4 ps, 1.4%; branch 1 at q = (0, 0, 1/7), ×2, 6 cm⁻¹, 1.4 km/s, 13 ps, 1.1%; branch 2 at q = (0, 0, 1/7), ×2, 6 cm⁻¹, 1.4 km/s, 13 ps, 1.1%; branch 1 at q = (1/9, 0, 2/7), ×8, 12 cm⁻¹, 1.3 km/s, 4.4 ps, 0.9%; branch 4 at q = (1/9, 1/9, 0), ×4, 14 cm⁻¹, 2.1 km/s, 2.4 ps, 0.9%; branch 2 at q = (2/9, 1/9, 2/7), ×16, 17 cm⁻¹, 1.3 km/s, 2.0 ps, 0.8%; branch 2 at q = (1/9, 0, 2/7), ×8, 12 cm⁻¹, 1.2 km/s, 4.0 ps, 0.8%. The modes nearest Γ also stand for the longer waves that the mesh misses, so their shares, and those of the lowest frequencies, depend on the mesh. The four-phonon rates are sampled at random, so the lifetime and share of a mode that is scattered mostly that way can be far off.", "It would be 43% higher without four-phonon scattering, 1% higher with one isotope of each element, and 1% lower by relaxation times, which treat every collision as resisting the flow. Tunnelling between modes gives 55% of it, or 0.10 W/(m K), which is left out of the shares of the heat above. In grains of 100 nm, whose walls scatter every phonon, it is 0.18 W/(m K), or 100% as much. That includes 0.10 W/(m K) of tunnelling, which was calculated again with the walls' scattering added to the modes' widths. Of the heat in those grains, tunnelling aside, half is carried below 28 cm⁻¹ and nine tenths below 191, and the lowest three branches carry 48%. With tunnelling, the conductivity within such a grain is 0.18 W/(m K) along a, 0.18 along b and 0.18 along c. Tunnelling isn't calculated again for the mean values without four-phonon scattering and with one isotope of each element, but is held at 0.10 W/(m K).", "By the fitted force constants, the lowest optical mode at Γ is 9 cm⁻¹, with 73% of its kinetic energy on Br (54% on Br2 and 19% on Br1) and 19% on Cl; and the lowest mode of the waves that double the cell, at q = (1/2, 1/2, 0), is 17 cm⁻¹, with 78% of its kinetic energy on Br (57% on Br2 and 21% on Br1) and 20% on Cl. Under 40 cm⁻¹ the fit can be off by tens of cm⁻¹, and can hide a weak instability. A mode can be low because its atoms are heavy, so these shares needn't show which atom is held most loosely.", "At 300 K its phonons are strongly damped. Heat then also shifts their frequencies, which is left out, and can change the value by a third or more.", "In its harmonic spectrum, by frozen waves, a mode at Γ or on the zone's boundary is too soft, beside the calculation's noise, to be sure of its frequency or that it's real."]}, "run_times": {"this_property": ["Drawing of randomly displaced supercells: 1 s on 4 vCPUs (AMD EPYC).", "r²SCAN+rVV10 single point, 88 runs: from 13 s (27 atoms, 4 k-points) to 42 s (45 atoms, 2 k-points) on 4 vCPUs, summing to 36 min.", "r²SCAN+rVV10 single point, 48 runs: from 6 s (36 atoms, 4 k-points) to 20 s (36 atoms, 2×2×2 k-mesh) on 16 vCPUs (Intel Xeon), summing to 8.8 min.", "r²SCAN DFPT permittivity and Born charges with their ground state (9 atoms, 3×3×3 k-mesh, further k-points of its own for the field's response): 15 s on 4 vCPUs (Intel Xeon).", "phono3py and FourPhonon, phonon Boltzmann transport with three-phonon scattering and randomly sampled four-phonon processes, after a fit of force constants to given forces (9 atoms, 1,134 three-phonon q-points): 3.1 min on 16 vCPUs (AMD EPYC).", "Together these used 5.6 vCPU-hours."]}}